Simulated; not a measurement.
{"formula": "Mg(XeF2)2(AsF6)2", "space_group": "Pbam", "property": "band gap", "method": {"name": "HSE06, without phonons or spin–orbit coupling, but for the values that name the coupling", "program": "dft"}, "notes": ["The change that spin–orbit coupling makes to the gap is from HSE06 made self-consistent with it.", "HSE06's band edges weren't searched for again with the coupling, so its gap with that may really be narrower.", "Coordinates of k are in the reciprocal axes of the conventional cell."], "caution": "The crystal's structure or ground state is in some doubt; see the notes after the results.", "structure": {"cell": {"a": 9.13, "b": 13.553, "c": 5.37}, "sites": [["Mg", "2a", 0, 0, 0], ["As", "4h", 0.2328, 0.075, 0.5], ["Xe", "4g", 0.1362, 0.3362, 0], ["F", "4g", -0.0419, 0.2569, 0], ["F", "4g", 0.1731, 0.9198, 0], ["F", "4h", 0.2421, 0.2013, 0.5], ["F", "4h", 0.2945, 0.4494, 0.5], ["F", "8i", 0.0909, 0.0851, 0.2694], ["F", "8i", 0.1388, 0.5657, 0.2681]], "relaxed_in": "r²SCAN+rVV10", "starting_structure": "a measured one from the Crystallography Open Database"}, "values": {"band_gap_eV": 5.16, "gap_type": "indirect, but nearly direct", "valence_top_at": "zone-boundary point k = (0, 0, 0.5)", "conduction_bottom_at": "Γ", "least_direct_gap_eV": 5.19, "least_direct_gap_at": "Γ", "band_gap_with_spin_orbit_eV": 4.97, "gap_type_with_spin_orbit": "direct, or nearly so", "least_direct_gap_with_spin_orbit_eV": 4.97}, "ground_state": {"method": "r²SCAN+rVV10", "program": "dft", "energy_above_hull_meV_per_atom": 0, "band_gap_eV": 3.87, "band_gap_with_spin_orbit_eV": 3.72, "magnetic_order": "none"}, "notes_on_the_results": {"notes": ["The remaining notes are on the crystal's structure and ground state.", "The crystal's relaxation moved far from the starting structure.", "Its volume ends 8% smaller and its cell's b ends 11% shorter than in the measured structure from which it began. The calculation leaves out thermal and zero-point expansion.", "The ground state's band edges weren't searched for again with spin–orbit coupling, so its gap with that may be too wide."], "on_the_method": {"known_error": "In our tests on ten ionic halides to which it gave 4 to 6 eV, HSE06 was 1.1 to 2.6 eV narrower than the measured band gap."}}, "run_times": {"this_property": ["HSE06 single point with band energies (42 atoms, 8 k-points, bands at 6 k-points): 25 s on 32 vCPUs (AMD EPYC).", "HSE06 single point with band energies (42 atoms, 6 k-points, bands at 1 k-point): 21 s on 16 vCPUs (AMD EPYC).", "HSE06+SOC single point with band energies (42 atoms, 6 k-points, bands at 1 k-point): 1.7 min on 32 vCPUs (AMD EPYC).", "Together these used 73 vCPU-minutes."]}}